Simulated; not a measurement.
{"formula": "Ba3Fe2ScO9", "space_group": "P-3m1", "property": "magnetic ordering temperature, exchange couplings and magnons", "method": {"name": "r²SCAN linear response, with a classical Monte Carlo", "program": "The DFT code and UppASD 6.0.2"}, "notes": ["The spins are turned slightly, with all the electrons free to relax, and the energy is mapped on E = −Σ J e·e over pairs of unit vectors, so a positive J favours parallel spins.", "The response leaves out the U with which the crystal was relaxed.", "The Curie–Weiss temperature is much rougher than an ordering temperature, and can have the wrong sign where couplings compete.", "A coupling's neighbours are the number of such pairs that an atom of its first site has, on average.", "The remaining notes are on the crystal's structure and ground state.", "r²SCAN+U can choose the wrong magnetic order, or give one to a crystal that really has none."], "caution": "Some of these results are doubtful; see the notes after them.", "values": {"curie_temperature_K": 273, "mean_field_temperature_K": 404, "curie_weiss_temperature_K": 404, "model_keeps_the_order": true, "magnon_bandwidth_meV": 122, "mean_spins_with_what_they_induce_μB": {"Fe": 3.5}, "chief_couplings": [{"pair": "Fe–Fe", "distance_Å": 4.02, "neighbours": 3, "J_meV": 31.2}, {"pair": "Fe–Fe", "distance_Å": 5.64, "neighbours": 3, "J_meV": -2.9}, {"pair": "Fe–Fe", "distance_Å": 5.67, "neighbours": 6, "J_meV": -2.2}, {"pair": "Fe–Fe", "distance_Å": 8.0, "neighbours": 3, "J_meV": 5.7}, {"pair": "Fe–Fe", "distance_Å": 12.02, "neighbours": 6, "J_meV": 1.6}, {"pair": "Fe–Fe", "distance_Å": 12.02, "neighbours": 12, "J_meV": 0.0}]}, "structure": {"cell": {"a": 5.668, "c": 6.929}, "sites": [["Ba", "1a", 0, 0, 0], ["Ba", "2d", "1/3", "2/3", 0.3281], ["Fe", "2d", "1/3", "2/3", 0.8315], ["Sc", "1b", 0, 0, 0.5], ["O", "3e", 0.5, 0, 0], ["O", "6i", 0.1738, 0.8262, 0.6769]], "relaxed_in": "r²SCAN+U (U = 2.5 eV on Fe)", "starting_structure": "a calculated one from the Alexandria database"}, "ground_state": {"method": "r²SCAN+U", "program": "dft", "energy_above_hull_meV_per_atom": 37, "magnetic_order": "ferromagnetic"}, "notes_on_the_results": {"notes": ["An oxide or a halide without a gap is often a false metal, whose couplings can be far from the real crystal's.", "In this calculation it is a metal.", "All of one atom's couplings add up to: Fe +104 meV. The model fades them out between 12 and 24 Å, and each sum is of the faded ones, though the chief couplings are given whole.", "In the model this order is stable against every small turn, so no spiral, canting or other order lies lower.", "The magnons are from linear spin-wave theory without anisotropy, and the stiffness D of ħω = Dq² is 339 meV Å², the geometric mean of three principal values that run from 300 to 360. That is an exchange stiffness A of 4.9 pJ/m. But the long waves depend too much on distant couplings for that to be given as a value. The higher magnons would be broadened by the electrons' spin flips.", "The response is on a k-mesh of 525 points, with a smearing of 0.1 eV.", "A metal's distant couplings converge slowly. In our test on 142 metals of up to 16 atoms, by the force theorem, a k-mesh 1.5 times as fine, with the couplings faded out by 36 Å, changed the mean-field temperature by a median 1%. It changed those stiffnesses and magnon speeds that we would give as values by a median 3%, and one in ten by over 14%, and it reversed the order's stability against small turns in 9 of the metals.", "The remaining notes are on the crystal's structure and ground state.", "The crystal comes out as a metal with its U, which suits insulators: a U favours moments, and an order of charges or orbitals that would open a gap can be missed."]}, "run_times": {"this_property": ["r²SCAN single point (15 atoms, 100 k-points, spin-polarised, light settings): 16 s on 4 vCPUs (AMD EPYC).", "r²SCAN single point with exchange couplings (15 atoms, 525 k-points, spin-polarised): 8.2 min on 4 vCPUs (Intel Xeon).", "UppASD, classical Heisenberg Monte Carlo temperature scan with the model's ground state and spin waves (2 spins and 594 couplings per cell, supercells of some thousands of spins): 3.5 min on 2 vCPUs (AMD EPYC).", "Together these used 41 vCPU-minutes."]}}